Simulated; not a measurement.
{"formula": "MgHgSi2P4", "space_group": "I-4", "property": "point defect", "of": {"defect": "Li on Hg's site"}, "method": {"name": "HSE06 supercell at one k-point, with the atoms held where r²SCAN left them after a search in PBEsol, and corrected for its size", "program": "VASP 6.6.1, with our DFT code for the band gap and the permittivities, and pydefect 0.10.1 for the correction"}, "notes": ["Charges from +1 to −1 were calculated, in a supercell of 48 atoms whose images lie 10.4 Å apart. There, at one mean-value k-point, away from Γ, VASP relaxed nine defect structures with PBEsol, and then, with r²SCAN, the best at each charge that the defect held. A relaxation stops, often at its first step in the second functional, once it is predicted to gain under 4 meV more in the first or 8 meV in the second, and that gain is counted. One that runs out of steps may have up to 50 meV left. The size correction (after Kumagai and Oba) uses a static permittivity of 12.2 to 13.0 by axis.", "VASP then ran HSE06 on four of the defect's structures and on the perfect cell, with the atoms held. Those are the states that were stable in r²SCAN or might become so, and the hybrid hasn't tested any other charge. The valence-band top is the perfect cell's highest level, moved by r²SCAN's step from its k-point to the true top, and the gap of 2.2 eV is HSE06's by our DFT code. These values leave out spin–orbit coupling, which hardly changes the ground state's gap.", "Only the nearest neighbours are listed, so longer bonds may be left out.", "A shallow level's depth isn't the hybrid's own, since the model takes its mass and permittivity from the study in r²SCAN.", "The remaining notes are on the crystal's structure and ground state.", "The gap in r²SCAN is typically 20 to 30% too narrow, by our tests."], "caution": "Some of these results are doubtful; see the notes after them.", "structure": {"cell": {"a": 5.675, "c": 10.427}, "sites": [["Mg", "2a", 0, 0, 0], ["Hg", "2c", 0, 0.5, 0.25], ["Si", "2b", 0, 0, 0.5], ["Si", "2d", 0, 0.5, 0.75], ["P", "8g", 0.2064, 0.7467, 0.6231]], "relaxed_in": "r²SCAN", "starting_structure": "a calculated one from the Open Quantum Materials Database"}, "values": {"host_band_gap_eV": 2.2, "stable_charges": [0, -1], "transition_levels": [{"charges": "0/-1", "above_valence_band_eV": 0.04, "below_conduction_band_eV": 2.15, "kind": "shallow acceptor"}]}, "ground_state": {"method": "r²SCAN", "program": "our DFT code", "energy_above_hull_meV_per_atom": 0, "magnetic_order": "none"}, "notes_on_the_results": {"notes": ["As the Fermi level rises through the gap, the defect's charge goes from 0 to −1. (0/−1) is shallow: no deeper state of its hole was found, and a hydrogen-like model with a calculated band mass of 0.53 free-electron masses binds it by roughly 0.045 eV. No positive state was found to be stable in the gap (though the crossing (+1/−1) lies only 0.16 eV inside the valence band).", "Counting from the valence-band top, the study from r²SCAN's energies, in the same gap, has (0/−1) shallow, about 0.045 eV from the valence-band top by a hydrogen-like model.", "At a charge of −1, it has 4 P at 2.48 Å, where Hg had 4 P at 2.57 Å.", "At a charge of 0, HSE06 leaves a force of 1.2 eV/Å, net of any in the perfect cell, on an atom of a localised state that misses being stable by 0.07 eV, so that state might gain up to some tenths of an eV by relaxing.", "These further numbers aren't settled. Another state at a charge of 0 isn't counted, since some of the charge is in a band. If it is counted, then by HSE06's own states, at +1, 0 and −1, (0/−1) lies 0.18 eV above the valence-band top. The energy of so spread a hole depends on the cell. At its one k-point, the perfect crystal's highest filled level lies 0.12 eV below the valence-band top, and the hole gains up to 0.13 eV by exchange with itself."], "on_the_method": {"known_error": "Only two deep acceptors' levels were checked, which were 0.06 and 0.13 eV deeper than measured."}}, "run_times": {"this_property": ["Our DFT code, r²SCAN single point (8 atoms, 4×4×4 k-mesh): 7 s on 4 vCPUs (AMD EPYC).", "Our DFT code, HSE06 single point with band energies (8 atoms, 4×4×4 k-mesh, bands at 6 k-points): 59 s on 16 vCPUs (AMD EPYC).", "Our DFT code, r²SCAN single point with band energies (8 atoms, 5×5×5 k-mesh, bands at 4 k-points): 7 s on 4 vCPUs (AMD EPYC).", "Our DFT code, r²SCAN DFPT Γ-point phonons, permittivity and Born charges with their ground state (8 atoms, 5×5×5 k-mesh, further k-points of its own for the field's response): 32 s on 16 vCPUs (AMD EPYC).", "pydefect, finite-size charge corrections, 14 runs: 2 s each on 4 vCPUs, summing to 28 s.", "Its runs, timed or not, include those on the perfect crystal, and the semilocal search for the defect's structures."]}}